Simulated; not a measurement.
{"formula": "Al2Si2O7", "space_group": "C2/m", "property": "Seebeck coefficient against doping and temperature", "of": {"carriers": "holes"}, "method": {"name": "Boltzmann equation at a constant relaxation time, on r²SCAN's bands with spin–orbit coupling", "program": "The DFT code and BoltzTraP2 26.3.1", "known_error": "In our only tests with gaps over 1 eV in r²SCAN, on three oxides and TiCoSb, whose gaps reach 2.2 eV, it fell short of all 14 measured coefficients, typically by a third."}, "notes": ["BoltzTraP2 interpolated the bands from 367 k-points that symmetry leaves distinct, and misses further points near the edges by about 1 meV.", "Each mass is that of one parabolic band with as many holes and the same conductivity or Seebeck coefficient.", "The values without an axis are for grains of all orientations side by side. In so low a symmetry the axes are the conductivity's principal ones, which are found anew at each doping and temperature.", "While one sign of carrier conducts, the coefficient depends on how the relaxation time changes with energy, and not on its length. The second set of values has scattering in proportion to the density of states, which in doped crystals missed measurements by more, nearly always falling short, and sometimes had the wrong sign.", "Doping only moves the Fermi level in the static crystal's bands, which is crude at 10²¹ per cm³. Phonon drag and polarons are left out, and whether the crystal can be so doped or so heated isn't calculated.", "The remaining notes are on the crystal's structure and ground state.", "The gap in r²SCAN is typically 20 to 30% too narrow, by our tests."], "caution": "Some of these results are doubtful; see the notes after them.", "values": {"net_doping_per_cm3": [1e+18, 1e+19, 1e+20, 1e+21], "seebeck_coefficient_microvolt_per_K": {"300 K": [781, 583, 386, 197], "600 K": [850, 652, 453, 256], "900 K": [885, 687, 488, 290]}, "seebeck_coefficient_with_scattering_by_density_of_states_microvolt_per_K": {"300 K": [702, 504, 309, 139], "600 K": [818, 620, 422, 232], "900 K": [872, 674, 476, 281]}, "seebeck_coefficient_by_axis_microvolt_per_K": {"best conducting": {"300 K": [777, 579, 382, 194], "600 K": [837, 638, 440, 241], "900 K": [860, 662, 464, 264]}, "second": {"300 K": [810, 612, 415, 226], "600 K": [885, 687, 489, 292], "900 K": [921, 723, 524, 326]}, "third": {"300 K": [763, 565, 367, 177], "600 K": [848, 649, 451, 257], "900 K": [907, 709, 511, 316]}}, "conductivity_over_relaxation_time_1e18_per_ohm_m_s": {"300 K": [0.0066, 0.066, 0.65, 6.0], "600 K": [0.0047, 0.047, 0.47, 4.5], "900 K": [0.0038, 0.038, 0.38, 3.7]}, "conductivity_over_relaxation_time_by_axis_1e18_per_ohm_m_s": {"best conducting": {"300 K": [0.013, 0.13, 1.3, 12], "600 K": [0.0085, 0.085, 0.85, 8.0], "900 K": [0.0063, 0.063, 0.63, 6.1]}, "second": {"300 K": [0.0036, 0.036, 0.36, 3.5], "600 K": [0.0033, 0.033, 0.33, 3.3], "900 K": [0.0032, 0.032, 0.32, 3.2]}, "third": {"300 K": [0.0034, 0.034, 0.33, 2.9], "600 K": [0.0022, 0.022, 0.22, 2.0], "900 K": [0.0019, 0.019, 0.18, 1.8]}}, "fermi_level_below_the_valence_band_top_eV": {"300 K": [-0.17, -0.11, -0.05, 0.02], "600 K": [-0.4, -0.28, -0.16, -0.04], "900 K": [-0.65, -0.47, -0.29, -0.11]}, "conductivity_mass_in_electron_masses": {"300 K": [4.3, 4.3, 4.3, 4.7], "600 K": [6.0, 6.0, 6.1, 6.3], "900 K": [7.4, 7.4, 7.4, 7.6]}, "seebeck_mass_in_electron_masses": {"300 K": [9.3, 9.3, 9.3, 9.4], "600 K": [7.9, 7.9, 7.9, 7.7], "900 K": [6.9, 6.9, 6.9, 6.8]}, "highest_power_factor_over_relaxation_time_1e10_W_per_m_K2_s": {"300 K": 23, "600 K": 29, "900 K": 31}, "doping_at_that_power_factor_per_cm3": {"300 K": 1e+21, "600 K": 1e+21, "900 K": 1e+21}, "seebeck_coefficient_at_that_power_factor_microvolt_per_K": {"300 K": 197, "600 K": 256, "900 K": 290}, "gap_of_these_bands_eV": 6.22}, "structure": {"cell": {"a": 6.014, "b": 7.963, "c": 4.63, "beta": 104.07}, "sites": [["Al", "4g", 0, 0.3137, 0], ["Si", "4i", 0.233, 0, 0.4004], ["O", "2c", 0, 0, 0.5], ["O", "4i", 0.413, 0, 0.7333], ["O", "8j", 0.2307, 0.1702, 0.2038]], "relaxed_in": "r²SCAN", "starting_structure": "a calculated one from the Open Quantum Materials Database"}, "ground_state": {"method": "r²SCAN", "program": "dft", "energy_above_hull_meV_per_atom": 81, "magnetic_order": "none"}, "notes_on_the_results": {"notes": ["The bands have a gap of 6.22 eV, against a gap of 6.22 eV without spin–orbit coupling.", "Within 0.3 eV of their top, the valence bands have maxima at Γ (one valley), at a point near k = (0.3, 0.01, 0.18) (2 valleys, 0.01 eV lower) and at a point near k = (0.33, 0, 0.33) (2 valleys, 0.26 eV lower). Here k is in the reciprocal axes of the conventional cell. Valleys with a barrier of under 15 meV between them count as one.", "The highest power factor is sought among the dopings of 10¹⁷ to 10²¹ per cm³ that give the coefficient the carriers' own sign, and leave the Fermi level within 0.5 eV of the gap. At 300, 600 and 900 K it is still rising at one of those limits.", "The remaining notes are on the crystal's structure and ground state.", "Another structure of this formula, one from the Materials Project in space group C2/c, lies 73 meV per atom below the crystal."]}, "run_times": {"this_property": ["r²SCAN+SOC single point with band energies, 3 runs (11 atoms, 80 k-points): from 8 s (bands at 40 k-points) to 17 s (bands at 247 k-points) on 16 vCPUs (AMD EPYC), summing to 37 s.", "BoltzTraP2, band interpolation and Boltzmann transport (11 atoms, 7 bands, 367 irreducible k-points): 9 s on 4 vCPUs (Intel Xeon).", "BoltzTraP2, band interpolation and search for valleys (11 atoms, 7 bands, 367 irreducible k-points): 5 s on 4 vCPUs (Intel Xeon).", "Together these used 11 vCPU-minutes."]}}